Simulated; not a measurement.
{"formula": "La2IrGa3", "space_group": "Cm", "property": "electric field gradients and quadrupole couplings", "method": {"name": "r²SCAN", "program": "dft", "known_error": "These runs use's own PAW data, which differ from the ground state's."}, "notes": ["The gradients are for atoms at rest. Vzz is the tensor's principal value of largest size. A coupling is the size of eQVzz/h, for the isotope's tabulated quadrupole moment Q (Stone, IAEA, INDC(NDS)-0833, 2021). A site's number counts its element's sites in the structure's order.", "Spin–orbit coupling is left out, which can move the gradients at and beside Ir. In our tests it moved some heavy elements' by next to nothing, and Bi's in Bi₂Se₃ by over half."], "caution": "Some of these results are doubtful; see the notes after them.", "values": {"sites": {"La1": {"Vzz_1e21_V_per_m2": 6.29, "asymmetry": 0.57, "isotope": "139La", "quadrupole_coupling_size_MHz": 31.3, "highest_NQR_line_MHz": 6.48}, "La2": {"Vzz_1e21_V_per_m2": 11.9, "asymmetry": 0.81, "isotope": "139La", "quadrupole_coupling_size_MHz": 59.2, "highest_NQR_line_MHz": 11.8}, "Ir": {"Vzz_1e21_V_per_m2": -9.15, "asymmetry": 0.38, "Vzz_axis": "towards a neighbouring Ga", "isotope": "191Ir", "quadrupole_coupling_size_MHz": 181, "highest_NQR_line_MHz": 92.5}, "Ga1": {"Vzz_1e21_V_per_m2": -4.94, "asymmetry": 0.61, "isotope": "69Ga", "quadrupole_coupling_size_MHz": 20.4, "highest_NQR_line_MHz": 10.8}, "Ga2": {"Vzz_1e21_V_per_m2": 2.08, "asymmetry": 0.99, "isotope": "69Ga", "quadrupole_coupling_size_MHz": 8.59, "highest_NQR_line_MHz": 4.96}, "Ga3": {"Vzz_1e21_V_per_m2": 8.06, "asymmetry": 0.51, "isotope": "69Ga", "quadrupole_coupling_size_MHz": 33.3, "highest_NQR_line_MHz": 17.4}}}, "structure": {"cell": {"a": 11.335, "b": 4.238, "c": 7.364, "beta": 130.23}, "sites": [["La", "2a", 0, 0, 0], ["La", "2a", 0.1171, 0, 0.6005], ["Ir", "2a", 0.4077, 0, 0.62], ["Ga", "2a", 0.3625, 0, 0.2135], ["Ga", "2a", 0.7012, 0, -0.0107], ["Ga", "2a", 0.7585, 0, 0.4107]], "relaxed_in": "r²SCAN", "starting_structure": "a calculated one from the Alexandria database"}, "ground_state": {"method": "r²SCAN", "program": "dft", "energy_above_hull_meV_per_atom": 69, "magnetic_order": "none"}, "notes_on_the_results": {"notes": ["By Löwdin's projections in the DFT code, Ir's d orbitals hold 8.08 electrons, and dxy + dx²−y² − (dxz + dyz)/2 − dz² is +0.05, with z along the axis of Vzz. These counts move charge from anions to cations, so they compare only between sites with like neighbours, and to about 0.03 electron. A positive imbalance makes Vzz more positive, but uneven p orbitals, which aren't counted, often outweigh it.", "The gradient at Ir is less sure than the known error says.", "At La1, La2, Ga1, Ga2 and Ga3, a coarser mesh of k-points may change the gradient by up to a quarter, or by 0.04 × 10²¹ V/m² where it is small.", "Where the asymmetry is near 1, Vzz's sign and axis say little."]}, "run_times": {"this_property": ["r²SCAN single point with electric field gradients (6 atoms, 2,880 k-points): 2.9 min on 4 vCPUs (Intel Xeon).", "r²SCAN single point with electric field gradients on a coarser k-mesh as a check (6 atoms, 1,440 k-points): 2.2 min on 4 vCPUs (Intel Xeon).", "r²SCAN single point (6 atoms, 672 k-points): 61 s on 4 vCPUs (AMD EPYC).", "Together these used 24 vCPU-minutes."]}}